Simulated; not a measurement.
{"formula": "Ti2PdIn", "space_group": "P4/mmm", "property": "magnetic ground state among collinear orders", "method": {"name": "r²SCAN", "program": "dft", "known_error": "On metals with no moment on V to Ni or in an f shell in our tests, it told rightly whether a magnet has a net moment or is an antiferromagnet in 4 of 7, gave moments to 7 of 18 that have no magnetic order, and made weak magnets' moments several times too large. Its competing phases and elements may have used any of our builds. Put on one zero, their energies agreed within 0.13 meV per atom in nine of ten, but about one magnetic run in fifty ended in another state."}, "notes": ["The moments are spins alone, and a site's is that within a sphere whose radius is about 0.4 of its atom's shortest bond.", "r²SCAN can give a metal moments that are too large, or that the real one lacks, and can choose the wrong order."], "caution": "Some of these results are doubtful; see the notes after them.", "values": {"magnetic_order": "antiferromagnetic", "kind_of_order_is_decided_in_this_method": true, "net_moment_μB_per_formula_unit": 0.0, "site_moments_μB": {"Ti": [0.84, -0.84]}, "list_of_orders": [{"order": "the ground state's order (spins opposed in none of the Ti–Ti pairs at 2.90 Å, all at 3.74 Å and all at 4.48 Å)", "energy_meV_per_magnetic_atom": -30}, {"order": "spins opposed in none of the Ti–Ti pairs at 2.90 Å, all at 3.74 Å and none at 4.48 Å", "energy_meV_per_magnetic_atom": -16.1}, {"order": "spins opposed in none of the Ti–Ti pairs at 2.90 Å, none at 3.74 Å and all at 4.48 Å", "energy_meV_per_magnetic_atom": -7.6}, {"order": "parallel spins", "energy_meV_per_magnetic_atom": 0}]}, "structure": {"cell": {"a": 2.911, "c": 8.191}, "sites": [["Ti", "2g", 0, 0, 0.2263], ["Pd", "1c", 0.5, 0.5, 0], ["In", "1d", 0.5, 0.5, 0.5]], "relaxed_in": "r²SCAN", "starting_structure": "a calculated one from the Alexandria database"}, "ground_state": {"method": "r²SCAN", "program": "dft", "energy_above_hull_meV_per_atom": 25}, "notes_on_the_results": {"notes": ["By their coarse meshes of k-points, the list's energies can be several meV off.", "Spins are parallel out to 2.91 Å, and opposed in all of the Ti–Ti pairs at 3.71 Å and in none at 4.12 Å. The spins form alternating (001) layers, 3.7 to 4.5 Å apart.", "This is the lowest state found from 13 collinear starts. The list's distances and energies, per Ti, are from rougher runs with fewer k-points, on the structure relaxed from parallel spins. With the two compared states relaxed and with the full k-points, this state lies 29 meV per Ti below parallel spins. The list leaves out further states, from +21 up."]}}